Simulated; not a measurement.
{"formula": "BaPdAl2", "space_group": "Cmcm", "property": "electric field gradients and quadrupole couplings", "method": {"name": "r²SCAN", "program": "our DFT code", "known_error": "In our tests on 74 crystals, 83 quadrupole couplings of various elements lay typically 10% from the measured ones, and within 25% four times in five, though small ones can be far off."}, "notes": ["The gradients are for atoms at rest. Vzz is the tensor's principal value of largest size. A coupling is the size of eQVzz/h, for the isotope's tabulated quadrupole moment Q (Stone, IAEA, INDC(NDS)-0833, 2021).", "The gradient at Pd is what is left of large parts that cancel. In our repeats of gradients over 0.3 × 10²¹ V/m² that passed our other checks, our DFT code's and VASP's sizes differed by over a quarter at 3 of 36 sites of Pd and 12 of 55 of Pt."], "caution": "Some of these results are doubtful; see the notes after them.", "values": {"sites": {"Ba": {"Vzz_1e21_V_per_m2": 13.8, "asymmetry": 0.93, "isotope": "137Ba", "quadrupole_coupling_size_MHz": 78.7, "highest_NQR_line_MHz": 44.7}, "Pd": {"Vzz_1e21_V_per_m2": 8.26, "asymmetry": 0.21, "isotope": "105Pd", "quadrupole_coupling_size_MHz": 132, "highest_NQR_line_MHz": 39.2}, "Al": {"Vzz_1e21_V_per_m2": 2.73, "asymmetry": 0.09, "Vzz_axis": "at 74° to its shortest bond (to Pd)", "isotope": "27Al", "quadrupole_coupling_size_MHz": 9.69, "highest_NQR_line_MHz": 2.9}}}, "structure": {"cell": {"a": 4.312, "b": 12.3, "c": 7.442}, "sites": [["Ba", "4c", 0, 0.0392, 0.25], ["Pd", "4c", 0, 0.7763, 0.25], ["Al", "8f", 0, 0.3079, 0.0638]], "relaxed_in": "r²SCAN", "starting_structure": "a calculated one from the Alexandria database"}, "ground_state": {"method": "r²SCAN", "program": "our DFT code", "energy_above_hull_meV_per_atom": 0, "magnetic_order": "none"}, "notes_on_the_results": {"notes": ["Among the atoms of Al, Vzz lies along 2 different directions.", "By Löwdin's projections, Al's p orbital along the axis of Vzz holds 0.70 electrons, and the two across it 0.77 each on average. These counts move charge from anions to cations, so they compare only between sites with like neighbours, and to about 0.03 electron. In our tests an imbalance of under 0.2 electron followed the gradient poorly.", "At Ba and Pd, a coarser mesh of k-points may change the gradient by up to a quarter, or by 0.04 × 10²¹ V/m² where it is small.", "Where the asymmetry is near 1, Vzz's sign and axis say little."]}, "run_times": {"this_property": ["Our DFT code, r²SCAN single point with electric field gradients, 2 runs (8 atoms): 9 s (960 k-points) and 16 s (2,100 k-points) on 16 vCPUs (AMD EPYC).", "Our DFT code, r²SCAN single point (8 atoms, 480 k-points): 24 s on 4 vCPUs (AMD EPYC).", "Together these used 8.3 vCPU-minutes."]}}